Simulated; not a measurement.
{"formula": "Sr2CaWO6", "space_group": "P2_1/c", "property": "relaxed structure and ground state", "method": {"name": "PBE0", "program": "dft", "in_general": "The crystal is relaxed with density functional theory in a plane-wave PAW code, using PBE0, a hybrid functional with a quarter of exact exchange, with spin. DFT starts from a learned potential's guess (PET-MAD or PET-OMat) where that lies near the starting structure, and from the starting structure too where the guess goes far. A few collinear magnetic orders are tried wherever a moment survives, and the relaxation keeps the starting symmetry unless such an order lowers it. All this is at 0 K, for perfectly ordered crystals, without zero-point energy, spin–orbit coupling, a Hubbard U or long-range dispersion forces. Here r²SCAN relaxes each crystal first and searches its magnetic orders. PBE0 then relaxes it again on a coarser k-mesh, and its energy is corrected to the usual mesh by the change that r²SCAN shows between the two. In HSE06, where we tested it, that leaves an error of about 2 meV per atom in an insulator, and up to 20 in a metal. Where both functionals give a crystal no moments and a gap of over 0.15 eV, and r²SCAN shows that the coarser mesh displaces its structure, that is corrected in the same way."}, "structure": {"cell": {"a": 5.751, "b": 5.877, "c": 10.017, "beta": 125.2}, "sites": [["Sr", "4e", 0.2384, 0.0435, 0.7483], ["Ca", "2a", 0, 0, 0], ["W", "2d", 0.5, 0, 0.5], ["O", "4e", 0.1923, 0.1865, 0.46], ["O", "4e", 0.2691, 0.7336, 0.4513], ["O", "4e", 0.3577, 0.0286, 0.2743]], "relaxed_in": "PBE0", "starting_structure": "a measured one from the Crystallography Open Database", "before_relaxation": {"space_group": "P2_1/c", "cell": {"a": 5.8, "b": 5.813, "c": 10.047, "beta": 125.23}, "sites": [["Sr", "4e", 0.2488, 0.0358, 0.7498], ["Ca", "2a", 0, 0, 0], ["W", "2d", 0.5, 0, 0.5], ["O", "4e", 0.181, 0.169, 0.458], ["O", "4e", 0.299, 0.717, 0.46], ["O", "4e", 0.355, 0.018, 0.276]]}}, "values": {"volume_Å3_per_atom": 13.83, "density_g_per_cm3": 5.94, "formation_energy_eV_per_atom": -2.863, "band_gap_eV": 5.46, "least_direct_gap_eV": 5.52, "magnetic_order": "none"}, "measured": ["Measured at 293 K: a = 5.800 Å, b = 5.813 Å, c = 10.047 Å and β = 125.23° (Madariaga et al., Acta Crystallographica B, 2010; COD 2104688). The relaxed volume is the same. In the measured cell, the relaxed fractional coordinates put every atom within 0.18 Å of its measured place."], "notes_on_the_results": {"notes": ["Relaxed Sr₂CaWO₆: space group P2_1/c, 20 atoms in the primitive cell, 13.83 Å³ per atom, 5.94 g/cm³", "Neighbours: Sr has 8 O at 2.50 to 2.92 Å [2 more O at 3.33 to 3.41 Å]. Ca has 6 O (4 at 2.30 and 2 at 2.32 Å) [CaO₆ octahedron]. W has 6 O (4 at 1.92 and 2 at 1.93 Å) [WO₆ octahedron]. O1 has 1 W at 1.92 Å, 1 Ca at 2.30 Å and 3 Sr (1 at 2.52, 1 at 2.78 and 1 at 2.87 Å). O2 has 1 W at 1.93 Å, 1 Ca at 2.32 Å and 3 Sr (1 at 2.53, 1 at 2.74 and 1 at 2.92 Å). O3 has 1 W at 1.92 Å, 1 Ca at 2.30 Å and 2 Sr at 2.50 and 2.58 Å. The shortest Sr–Ca distance is 3.37 Å and Sr–W 3.38 Å.", "DFT ends in this structure both from the starting structure and from a learned potential's guess. Those two relaxations were in r²SCAN, from whose result PBE0 went on.", "Formation energy: −2.863 eV per atom, from fcc Sr (space group Fm-3m), fcc Ca (space group Fm-3m), bcc W (space group Im-3m) and O₂ molecules.", "Magnetism: no moments.", "r²SCAN had relaxed the crystal to 13.86 Å³ per atom.", "Band gap (PBE0): 5.46 eV, indirect, from a point near k = (0.38, 0, −0.66) to Γ. The least direct gap is 5.52 eV, at Γ. On this structure r²SCAN's gap is 3.64 eV, from a point near k = (0.03, 0.37, 0.18) to Γ, and its least direct gap is 3.69 eV. Here k is in the reciprocal axes of the conventional cell."]}, "run_times": {"this_calculation": ["r²SCAN single point, 4 runs (20 atoms): from 5 s (12 k-points) to 31 s (150 k-points) on 4 vCPUs, summing to 61 s.", "r²SCAN single point (20 atoms, 150 k-points): 8 s on 16 vCPUs (AMD EPYC).", "r²SCAN relaxation, 2 runs (20 atoms, 4 steps): 9 s (24 k-points) and 16 s (36 k-points) on 4 vCPUs.", "PBE0 relaxation (20 atoms, 12 k-points, 4 steps): 16 s on 16 vCPUs (AMD EPYC).", "r²SCAN single point with band energies, 2 runs (20 atoms, 36 k-points): 8 s (bands at 62 k-points) and 19 s (bands at 97 k-points) on 16 vCPUs (AMD EPYC).", "PBE0 single point with band energies (20 atoms, 24 k-points, bands at 5 k-points): 26 s on 16 vCPUs (AMD EPYC).", "Together these used 26 vCPU-minutes."]}}